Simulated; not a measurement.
{"formula": "BaCaAuSb", "space_group": "F-43m", "property": "orbital make-up of the electronic states", "method": {"name": "r²SCAN+rVV10, with Löwdin's projections of the states", "program": "our DFT code", "known_error": "In our tests on 61 crystals, our DFT code and VASP agreed within 0.05 eV on a centre and 1 point on a share nine times in ten, but another choice of orbitals often changes a share by 10 to 60% of itself, and typically moves a centre by 0.1 eV, or by 0.3 for an early metal's d and 0.7 for a metal's p."}, "notes": ["Our DFT code projects the states on free atoms' orbitals, made orthogonal by Löwdin's method, and our own script averages over energy, so counts and shares are approximate.", "A shell's centre is the mean energy of the middle 80% of its filled states, over all its element's atoms, and its marks are the means around their 10% and 90% points. Its count includes its share of the bonds, so a formally empty shell has one too.", "Energies are from the valence-band top, and states are counted down to −12 eV, or −17 for Ba 5p, Sb 5s and Sb 5p. A shell may have gaps between its marks, so its centre is a mean and needn't be a level. Weight in a distant band can pull a mark far out, and the centre too.", "The shares of the highest filled and the lowest empty state are means over any states that are degenerate with them. Those within 0.3 eV can differ, since a flatter band nearby can outweigh that state.", "The rest of the states lies in shells that aren't named, such as most elements' outer s, or in no orbital, as between the atoms. Most metals' empty p shells aren't projected on, so their neighbours' counts and shares take in part of that weight.", "The empty d shells of Ba and Ca are projected on for the shares, and not for the counts.", "The d shells of Ba and Ca are wide enough to take in part of the neighbours' states, so their weight in the filled states can be too high.", "These states are calculated without spin–orbit coupling, which would split Au 5d, Ba 5p and Sb 5p.", "The remaining notes are on the crystal's structure and ground state.", "Without spin–orbit coupling, a narrow gap in r²SCAN+rVV10 of a compound of Sb, Te, Hg or Tl can be too wide as well as too narrow."], "structure": {"cell": {"a": 7.86}, "sites": [["Ba", "4a", 0, 0, 0], ["Ca", "4b", 0.5, 0.5, 0.5], ["Au", "4c", 0.25, 0.25, 0.25], ["Sb", "4d", 0.75, 0.75, 0.75]], "relaxed_in": "r²SCAN+rVV10", "starting_structure": "a calculated one from the Alexandria database"}, "values": {"filled_shells": {"Ba 5p": {"electrons_per_atom": 6.0, "centre_eV": -13.45, "lower_mark_eV": -13.6, "upper_mark_eV": -12.8}, "Au 5d": {"electrons_per_atom": 9.9, "centre_eV": -3.81, "lower_mark_eV": -4.0, "upper_mark_eV": -3.5}, "Sb 5s": {"electrons_per_atom": 1.8, "centre_eV": -8.48, "lower_mark_eV": -9.1, "upper_mark_eV": -7.4}, "Sb 5p": {"electrons_per_atom": 4.8, "centre_eV": -1.59, "lower_mark_eV": -3.6, "upper_mark_eV": -0.7}}, "shares_within_0.3_eV_of_the_valence_band_top_percent": {"Sb 5p": 51, "Ca 3d": 9, "Ba 5d": 9, "Au 5d": 3, "Sb 5s": 1, "the rest": 28}, "shares_within_0.3_eV_of_the_conduction_band_bottom_percent": {"Ba 5d": 48, "Ca 3d": 21, "Sb 5s": 6, "Sb 5p": 5, "Au 5d": 1, "the rest": 18}, "shares_of_the_highest_filled_state_percent": {"Sb 5p": 51, "Ca 3d": 7, "Ba 5d": 6, "Au 5d": 3, "Sb 5s": 1, "the rest": 31}, "shares_of_the_lowest_empty_state_percent": {"Ba 5d": 48, "Ca 3d": 21, "Sb 5s": 11, "Au 5d": 1, "the rest": 19}}, "ground_state": {"method": "r²SCAN+rVV10", "program": "our DFT code", "energy_above_hull_meV_per_atom": 87, "magnetic_order": "none"}, "notes_on_the_results": {"notes": ["The highest energy at which Ba 5p holds most of the states is −13.38 eV, and the next band begins 4.35 eV above that."]}, "run_times": {"this_property": ["Our DFT code, r²SCAN+rVV10 single point with density of states, 2 runs (4 atoms, 7×7×7 k-mesh, 12×12×12 k-mesh for the density of states): 18 to 34 s each on 4 vCPUs (AMD EPYC).", "Of these, the runs added for the analysis of the shells (methods run: r²SCAN+rVV10) used 2.3 vCPU-minutes.", "Of these, the runs added for the analysis of the band edges (methods run: r²SCAN+rVV10) used 72 vCPU-seconds.", "A calculation may also rest on runs that weren't added for it."]}}